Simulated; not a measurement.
{"formula": "LaCuS2", "space_group": "P2_1/c", "property": "large polarons", "method": {"name": "r²SCAN, by Fröhlich's model and Feynman's solution of it, from the band masses, the Born charges and the vibrations at Γ", "program": "dft", "known_error": "In our tests on six simple semiconductors and halides, the electrons' coupling lay within 20% of the value that follows from measurements in five (listed by Devreese, arXiv:cond-mat/0004497) and was half of it in CuCl (whose measured phonon we took from memory), and holes, edges of d or f bands and compounds of Pb, Bi or Po weren't tested."}, "notes": ["Masses are in electron masses, at the polar phonons' energy from each band edge, and α is the Fröhlich coupling. The model leaves out short-range forces, which can trap a carrier whatever its α.", "The remaining notes are on the crystal's structure and ground state.", "A real form can lie above another if it is made at high pressure or temperature. DFT can also misrank two forms, as r²SCAN puts rutile above anatase, and hcp Co above bcc.", "r²SCAN puts Cu's and Ag's filled d levels too high, so such a compound's gap is typically 0.6 to 1.1 eV too narrow, and can close."], "caution": "The crystal's structure or ground state is in some doubt; see the notes after the results.", "values": {"electron_frohlich_coupling": 1.14, "electron_polaron_binding_meV": 36, "electron_polaron_mass_m_e": 0.75, "hole_frohlich_coupling": 1.2, "hole_polaron_binding_meV": 38, "hole_polaron_mass_m_e": 0.77, "mean_longitudinal_polar_phonon_meV": 31}, "structure": {"cell": {"a": 6.618, "b": 7.311, "c": 6.929, "beta": 98.05}, "sites": [["La", "4e", 0.1898, 0.0534, 0.301], ["Cu", "4e", 0.4258, 0.6608, 0.4496], ["S", "4e", 0.092, 0.7261, 0.4984], ["S", "4e", 0.4156, 0.1173, 0.725]], "relaxed_in": "r²SCAN", "starting_structure": "a measured one from the Crystallography Open Database"}, "ground_state": {"method": "r²SCAN", "program": "dft", "energy_above_hull_meV_per_atom": 12, "magnetic_order": "none"}, "notes_on_the_results": {"notes": ["ε∞ is 8.23 and ε₀ is 18.5, and 1/ε∞ − 1/ε₀, as a mean over directions, is 0.0675. The longitudinal polar modes that screen most lie between 16 and 38 meV.", "Electrons, at Γ: the conductivity mass is 0.60, and α uses ⟨√m⟩² = 0.64. Summed over the polar modes, α is 1.14, and with a mean phonon of 31 meV the length √(ħ/2mω) is 13.8 Å. The polaron is bound by 36.1 meV, and its mass is 0.75. With the band's anisotropy, the coupling is taken to add to the polaron's mass as α = 1.26 would in a round band. By direction and band, the masses run from about 0.44 to 1.5 or more, so one mass stands for them only roughly.", "Holes, at Γ: the conductivity mass is 0.58, and α uses ⟨√m⟩² = 0.71. Summed over the polar modes, α is 1.20, and with a mean phonon of 31 meV the length √(ħ/2mω) is 13.1 Å. The polaron is bound by 38.2 meV, and its mass is 0.77. With the band's anisotropy, the coupling is taken to add to the polaron's mass as α = 1.54 would in a round band. By direction and band, the masses run from about 0.27 to 1.9 or more, so one mass stands for them only roughly.", "The remaining notes are on the crystal's structure and ground state.", "The crystal lies 12 meV per atom above another structure of this formula, one from our own calculations in space group Pnma."]}, "run_times": {"this_property": ["r²SCAN DFPT Γ-point phonons, permittivity and Born charges with their ground state (16 atoms, 48 k-points, 5×5×5 k-mesh for the density and further k-points of its own for the field's response): 2.1 min on 16 vCPUs (AMD EPYC).", "r²SCAN single point with band energies (16 atoms, 36 k-points, bands at 105 k-points): 13 s on 16 vCPUs (AMD EPYC).", "Together these used 37 vCPU-minutes."]}}